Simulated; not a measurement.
{"formula": "DyNiIn", "space_group": "P-62m", "property": "electric field gradients and quadrupole couplings", "method": {"name": "r²SCAN", "program": "our DFT code", "known_error": "In our tests on 74 crystals, 83 quadrupole couplings of various elements lay typically 10% from the measured ones, and within 25% four times in five, though small ones can be far off."}, "notes": ["The gradients are for atoms at rest. Vzz is the tensor's principal value of largest size. A coupling is the size of eQVzz/h, for the isotope's tabulated quadrupole moment Q (Stone, IAEA, INDC(NDS)-0833, 2021). A site's number counts its element's sites in the structure's order.", "Spin–orbit coupling is left out, which can move the gradients at and beside In. In our tests it moved some heavy elements' by next to nothing, and Bi's in Bi₂Se₃ by over half.", "In our tests on five metals of lanthanides with 4f in the core, each relaxed in both codes, our DFT code's and VASP's gradients at atoms other than the lanthanide and Pt differed by up to a quarter, and small ones and their asymmetries by more.", "Any hyperfine field from the 4f moments of Dy is left out.", "The remaining notes are on the crystal's structure and ground state.", "Dy is calculated as trivalent, with its 4f electrons held in the core, so their moment and levels are left out. Its PAW file is pslibrary's, regenerated with an added f projector that was set by agreement with VASP."], "caution": "Some of these results are doubtful; see the notes after them.", "structure": {"cell": {"a": 7.407, "c": 3.749}, "sites": [["Dy", "3f", 0.4114, 0, 0], ["Ni", "1a", 0, 0, 0], ["Ni", "2d", "1/3", "2/3", 0.5], ["In", "3g", 0.7462, 0, 0.5]], "relaxed_in": "r²SCAN", "starting_structure": "a calculated one from the Materials Project"}, "values": {"sites": {"Dy": {"Vzz_1e21_V_per_m2": null}, "Ni1": {"Vzz_1e21_V_per_m2": 3.29, "asymmetry": 0.0, "isotope": "61Ni", "quadrupole_coupling_size_MHz": 12.9, "highest_NQR_line_MHz": 6.44}, "Ni2": {"Vzz_1e21_V_per_m2": 6.87, "asymmetry": 0.0, "isotope": "61Ni", "quadrupole_coupling_size_MHz": 26.9, "highest_NQR_line_MHz": 13.5}, "In": {"Vzz_1e21_V_per_m2": -3.85, "asymmetry": 0.4, "Vzz_axis": "at right angles to c", "isotope": "115In", "quadrupole_coupling_size_MHz": 71.8, "highest_NQR_line_MHz": 11.8}}}, "ground_state": {"method": "r²SCAN", "program": "our DFT code", "energy_above_hull_meV_per_atom": 5, "magnetic_order_without_4f_moments": "none"}, "notes_on_the_results": {"notes": ["In 10²¹ V/m², Vzz comes out as +3.17 (asymmetry 0.97) at Dy. That isn't given as a value, since the 4f electrons are frozen as a round shell, which leaves out their own gradient.", "By Löwdin's projections, In's p orbital along the axis of Vzz holds 0.88 electrons, and the two across it 0.80 each on average. These counts move charge from anions to cations, so they compare only between sites with like neighbours, and to about 0.03 electron. In our tests an imbalance of under 0.2 electron followed the gradient poorly.", "The gradient at Ni1 and Ni2 is less sure than the known error says. In our repeats of gradients over 0.3 × 10²¹ V/m² that passed our other checks, our DFT code's and VASP's sizes differed by over a quarter at 17 of 48 sites of Ni and 12 of 44 of Ir, against 4% of all others.", "At Ni1 and Ni2, a coarser mesh of k-points may change the gradient by up to a quarter, or by 0.04 × 10²¹ V/m² where it is small.", "Where the asymmetry is near 1, Vzz's sign and axis say little.", "The remaining notes are on the crystal's structure and ground state.", "Learned potentials relaxed some other structures of this formula and put them higher, and DFT didn't calculate them, so one may still be lower."]}, "run_times": {"this_property": ["Our DFT code, r²SCAN single point with electric field gradients (9 atoms, 2,662 k-points): 40 s on 16 vCPUs (AMD EPYC).", "Our DFT code, r²SCAN single point with electric field gradients (9 atoms, 1,377 k-points): 47 s on 4 vCPUs (AMD EPYC).", "Our DFT code, r²SCAN single point (9 atoms, 637 k-points): 41 s on 4 vCPUs (AMD EPYC).", "Together these used 17 vCPU-minutes."]}}